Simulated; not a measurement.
{"formula": "Bi4PdO7", "space_group": "C2/m", "property": "Bader charges", "method": {"name": "r²SCAN, with Bader's analysis of the density", "program": "our DFT code", "known_error": "In our tests on over 100 crystals, our DFT code's and VASP's mean charges of an element differed by 0.01 e in the median, and by about 0.3 e at most, in perchlorates, where our DFT code's match a calculation with all the electrons."}, "notes": ["Sites are numbered by element in the order of the structure's list, and are given only where an element's atoms differ by 0.05 e or more.", "A Bader charge is not an oxidation state: in a salt it's usually smaller, and in an alloy it also counts how the atoms share the space.", "Our own script averages the atoms' charges, and gives any maximum of the density on a bond between two like atoms of a non-metal or metalloid to those atoms.", "The values leave out spin–orbit coupling."], "caution": "The crystal's structure or ground state is in some doubt; see the notes after the results.", "structure": {"cell": {"a": 13.112, "b": 4.003, "c": 9.144, "beta": 132.5}, "sites": [["Bi", "4i", 0.247, 0, 0.8342], ["Bi", "4i", 0.421, 0, 0.6198], ["Pd", "2a", 0, 0, 0], ["O", "2b", 0, 0.5, 0], ["O", "4i", 0.0663, 0, 0.8527], ["O", "4i", 0.2034, 0, 0.5627], ["O", "4i", 0.3672, 0, 0.3132]], "relaxed_in": "r²SCAN", "starting_structure": "a calculated one from the Open Quantum Materials Database"}, "values": {"mean_charges_e": {"Bi": 1.93, "Pd": 0.81, "O": -1.22}, "charges_of_unlike_sites_e": {"Bi1": 1.88, "Bi2": 1.98, "O1": -1.13, "O2": -1.18, "O3": -1.25, "O4": -1.26}, "mean_basin_volumes_Å3": {"Bi": 17.6, "Pd": 16.5, "O": 12.9}}, "ground_state": {"method": "r²SCAN", "program": "our DFT code", "energy_above_hull_meV_per_atom": 100, "magnetic_order": "none"}, "notes_on_the_results": {"notes": ["The remaining notes are on the crystal's structure and ground state.", "In r²SCAN, a gap as narrow as this crystal's is often half the real one, or less."]}, "run_times": {"this_property": ["Our DFT code, r²SCAN single point with Bader charges (12 atoms, 225 k-points): 24 s on 4 vCPUs (AMD EPYC)."]}}